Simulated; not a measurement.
{"formula": "Ca2NiCu3Ga4", "space_group": "P-4m2", "property": "Bader charges", "method": {"name": "r²SCAN, with Bader's analysis of the density", "program": "our DFT code", "known_error": "In our tests on over 100 crystals, our DFT code's and VASP's mean charges of an element differed by 0.01 e in the median, and by about 0.3 e at most, in perchlorates, where our DFT code's match a calculation with all the electrons."}, "notes": ["Sites are numbered by element in the order of the structure's list, and are given only where an element's atoms differ by 0.05 e or more.", "A Bader charge is not an oxidation state: in a salt it's usually smaller, and in an alloy it also counts how the atoms share the space.", "Our own script averages the atoms' charges, and gives any maximum of the density on a bond between two like atoms of a non-metal or metalloid to those atoms.", "Electrons between the atoms, as in an electride, count as an atom's unless the density has a maximum there."], "structure": {"cell": {"a": 4.099, "c": 10.206}, "sites": [["Ca", "2g", 0, 0.5, 0.246], ["Ni", "1a", 0, 0, 0], ["Cu", "1b", 0.5, 0.5, 0], ["Cu", "2g", 0, 0.5, 0.6379], ["Ga", "1c", 0.5, 0.5, 0.5], ["Ga", "1d", 0, 0, 0.5], ["Ga", "2g", 0, 0.5, 0.8787]], "relaxed_in": "r²SCAN", "starting_structure": "a calculated one from the Alexandria database"}, "values": {"mean_charges_e": {"Ca": 1.41, "Ni": -0.49, "Cu": -0.55, "Ga": -0.17}, "charges_of_unlike_sites_e": {"Cu1": -0.38, "Cu2": -0.63, "Ga1": -0.1, "Ga2": -0.11, "Ga3": -0.23}, "mean_basin_volumes_Å3": {"Ca": 13.7, "Ni": 16.7, "Cu": 17.7, "Ga": 18.6}}, "ground_state": {"method": "r²SCAN", "program": "our DFT code", "energy_above_hull_meV_per_atom": 36, "magnetic_order": "none"}, "run_times": {"this_property": ["Our DFT code, r²SCAN single point with Bader charges (10 atoms, 576 k-points): 73 s on 4 vCPUs (AMD EPYC)."]}}